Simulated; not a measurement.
{"formula": "La3AuIn2", "space_group": "P4/mmm", "property": "plasma frequency and Fermi velocity", "method": {"name": "r²SCAN", "program": "The DFT code and BoltzTraP2 26.3.1", "known_error": "In our tests on 28 metals, its plasma frequencies missed the measured ones by 13% in the median and were mostly too high, most of all in the magnets Fe and FeSn, at 1.7 and 2.6 times the measured."}, "notes": ["BoltzTraP2 interpolated the bands from 128 irreducible k-points. The sums over the Fermi surface are at 300 K, without spin–orbit coupling. The plasma frequency is Drude's, unscreened. All electrons are taken to have one mean free path λ, which isn't calculated. Correlations that make electrons heavier are left out.", "These are the figures of the magnetic order that is given, and can change much with that order."], "caution": "The crystal's structure or ground state is in some doubt; see the notes after the results.", "structure": {"cell": {"a": 3.74, "c": 12.656}, "sites": [["La", "1a", 0, 0, 0], ["La", "2g", 0, 0, 0.3492], ["Au", "1d", 0.5, 0.5, 0.5], ["In", "2h", 0.5, 0.5, 0.1754]], "relaxed_in": "r²SCAN", "starting_structure": "a calculated one from the Alexandria database"}, "values": {"plasma_frequency_eV": 3.76, "rms_fermi_velocity_1e5_m_per_s": 4.56, "resistivity_times_mean_free_path_1e-16_ohm_m2": 18.7, "lowest_plasma_frequency_eV": 3.67, "highest_plasma_frequency_eV": 3.95, "resistivity_times_mean_free_path_along_best_axis_1e-16_ohm_m2": 16.3, "resistivity_times_mean_free_path_along_worst_axis_1e-16_ohm_m2": 20.2, "spin_polarisation_of_current_percent": -11}, "ground_state": {"method": "r²SCAN", "program": "dft", "energy_above_hull_meV_per_atom": 40, "magnetic_order": "ferromagnetic", "kind_of_order_is_decided_in_this_method": false}, "notes_on_the_results": {"notes": ["The plasma frequency is 3.67 eV in the ab plane and 3.95 along c, with a root mean square of 3.76.", "The resistivity times λ is 20.2 × 10⁻¹⁶ Ω m² in the ab plane and 16.3 along c, with a harmonic mean of 18.7.", "The mean plasma frequency is 2.50 eV for the majority spin and 2.81 eV for the minority spin, which add in squares. In these sums the two spins have 0.45 and 0.32 states per eV and atom, with root-mean-square velocities of 3.96 and 5.32 × 10⁵ m/s. With one relaxation time, the current's spin polarisation is 11%, in favour of the minority spin.", "The remaining notes are on the crystal's structure and ground state.", "The magnetic order is undecided, since the lowest states are too close to rank with confidence. DFT often gives a metal weak moments that the real one lacks, so this one's may not be real."]}, "run_times": {"this_property": ["r²SCAN single point with band energies, 3 runs (6 atoms, 484 k-points, spin-polarised): from 14 s (bands at 57 k-points) to 27 s (bands at 320 k-points) on 16 vCPUs (AMD EPYC), summing to 61 s.", "BoltzTraP2, band interpolation and Boltzmann transport, 2 runs (6 atoms, 14 bands): 12 s (57 irreducible k-points) and 19 s (128 irreducible k-points) on 4 vCPUs (Intel Xeon).", "Together these used 18 vCPU-minutes."]}}